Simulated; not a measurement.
{"film": "amorphous In–Ga–Zn oxide (In:Ga:Zn = 5:1:3)", "defect": "one added H", "method": "Plane-wave PAW DFT in VASP 6.6.1, with the potentials In_d, Ga_d_GW, Zn, O and H, at 450 eV, in a periodic amorphous cell of about 72 metal atoms, made self-consistent at the one k-point (¼, ¼, ¼). Each run begins with a rough one in PBEsol, which in a charged cell gives a BRMIX warning, as it starts from neutral atoms. Every run is a single point at a structure that r²SCAN relaxed in our DFT code, in a cell that a learned potential had quenched. A defect's structure is a minimum from a search about one site. It needn't be the lowest there, nor its charge the stable one. The cell has one defect for about 100 O, and a uniform background cancels any charge. Its O are matched to the perfect film's by the least movement, which also names any vacant site, and a distance from the defect is from the nearest of that site and its H. r²SCAN and LAK are meta-GGAs, and HSE06 is a screened hybrid. A shift is a core electron's binding energy, as XPS sees it, less its element's mean in the perfect cell. An initial-state shift has no hole, and is that of the depth of r²SCAN's 1s level, for the metals too. A shift with the hole comes from the cost in total energy of taking an electron from one atom's O 1s, In 3d, Ga 2p or Zn 2p shell and out of the cell, while the valence electrons relax, without spin, and the atoms and the other core electrons are held. That cost less the 1s level's depth is set against its mean over eight O, or two atoms of that metal, drawn at random from the perfect cell, and the difference is added to the initial-state shift. A defect's cell is aligned with the perfect one on the levels of the half of the atoms that lie furthest from the defect. The atoms described are any hydroxyl's O, the nearest metal to any H on metal and, where electrons are trapped, the nearby metal or pair of metals whose spheres gain most s electrons in r²SCAN. Beside an H, those must also match the metals that hold the electrons in our DFT code. If that leaves no O or no metal, the most changed one is added, which is that within 4 Å whose 1s level the defect moves most, up or down. In, Ga and Zn count as bonded to O within 2.65, 2.35 and 2.5 Å, and to H within 2.45, 2.2 and 2.25, and H to O within 1.3.", "film's_making": "The film is modelled by 6 cubic, periodic and stoichiometric cells of 168 atoms, with no surface and no hydrogen of their own. A learned potential cooled each from a melt, at 10 K/ps from 1,900 to 700 K, at no pressure. 2 more of this film's cells were dropped for beginning to crystallise. r²SCAN relaxed the cells to zero pressure, though a cube keeps a shear stress of about 1 GPa, and aged them: it put a vacancy (neutral, and +2) or a proton at each O, or a hydride beside each metal atom, relaxed, undid that and relaxed again, and kept any form that was over 0.04 eV lower with no O–O or metal–metal bond. A wider search can still find lower ones. A sputtered or ALD film isn't made so, and its structure may differ.", "known_errors": "An initial-state shift can have the wrong sign beside a defect: in our first 450 or so defects, r²SCAN's hole added 0.4 to 1.0 eV at a hydroxyl, and took 0.3 to 1.0 eV from a metal with trapped electrons, 0.2 ± 0.1 from a hydride's metal and 0.1 ± 0.2 from an O beside a vacancy. Beside a charged defect that was alone, with no free carriers, the shifts would be roughly 0.2 eV higher for each positive charge and lower for each negative one, which can be 100% of them, and that isn't added. The few drawn atoms leave the zero of the shifts with a hole unsure by about 0.04 eV, or 8% of a shift of 0.5 eV. In five defects' cells, a cutoff of 600 eV or four k-points moved r²SCAN's shifts by at most 0.01 eV, or 2% of their mean size. Between gases, such shifts were within about 5% of those of PySCF with all electrons, though each metal had only two or three gases. No larger cell was tried, and no second code has repeated a film.", "lab_check": "Against hydroxyls' measured O 1s shifts in eight crystalline hydroxides and oxyhydroxides, r²SCAN's were 14% (0.16 eV) off on average, mostly too small, which passes our bar of 25%. LAK's and HSE06's were 12% off. In amorphous InGaZnO₄, ZnGa₂O₄ and ZnAl₂O₄, seven separations of O 1s from a metal's line, less the same in that metal's own oxide, were 92% (0.23 eV) off in r²SCAN, which misses that bar, though the sources themselves scatter by 0.1 to 0.3 eV. The shifts of metal–metal bonds in GaSe and InSe had the right sign and were 33% too small, but are too few for a test. No shift at a vacancy or a hydride was checked.", "series": "XPS shifts: added H atoms in amorphous In–Ga–Zn oxide (In:Ga:Zn = 5:1:3)", "cell": {"name": "cell 5, site 160", "atoms_with_no_defect": "In40 Ga8 Zn24 O96", "side_Å": 12.97, "film's_density_g/cm³": 6.31}, "charge": "−1", "hydrogen_is": "a hydroxyl", "atoms_within_4_Å_of_the_defect_or_described_below,_by_their_numbers_in_this_cell,_xyz_in_Å": "H 168: 0.00 0.00 0.00; O 112: 0.00 0.97 0.12; O 152: -0.16 -1.61 -0.82; Zn 63: 1.09 1.54 1.76; Ga 43: -1.85 -1.11 -1.49; In 14: 0.14 1.66 -2.02; Zn 49: -1.74 1.90 0.62; O 126: 1.86 0.43 -1.88; Ga 41: 1.56 -1.38 -1.75; O 160: -1.80 0.68 -1.95; O 108: -2.68 0.34 1.26; O 129: 0.36 0.12 3.00; In 8: -1.56 -0.89 2.50; O 145: -0.20 -2.42 2.04; O 137: -0.48 2.84 1.86; O 147: 2.86 -1.53 1.42; In 2: -0.71 -3.50 0.04; O 111: -3.14 -1.91 -0.39; In 12: 1.71 -1.51 3.08; O 132: -0.29 3.73 -1.17; In 6: 3.20 2.49 0.28", "about_this_form": ["In r²SCAN this form's highest filled level lies over the conduction edge or within 0.3 eV of it, so in a larger cell the band may take its electrons.", "Its H is bonded as at charge +1, and metals nearby trap the two further electrons. Except in Ga-rich films with no In, such forms nearly always lie over their site's form at +1 in HSE06, even with the Fermi level at the conduction edge.", "The film doesn't go back once this defect is undone, so its changes include a lasting rearrangement."], "atoms": [{"line": "O 1s of atom 112", "is": "a hydroxyl's O", "neighbours_(and_how_many_O_each_metal_has)": "Zn at 2.04 Å (4 O), Zn at 2.04 Å (4 O), In at 2.26 Å (6 O); H at 0.978 Å", "from_the_defect_Å": 0.98, "in_the_perfect_film": "Zn at 1.93 Å (4 O), Zn at 2.08 Å (5 O), In at 2.09 Å (5 O), In at 2.26 Å (6 O)", "moved_from_there_Å": 1.91, "initial-state_shift_in_r²SCAN_eV": 0.47, "of_which_the_change_from_the_perfect_film_eV": 0.23, "shift_with_the_hole_eV": {"r²SCAN": 1.08, "LAK": 1.17, "HSE06": 1.07}}, {"line": "In 3d of atom 6", "is": "a metal with a share of the trapped electrons", "neighbours": "O at 2.19, 2.20 and 2.21 Å; nearest metal Zn at 2.75 Å", "from_the_defect_Å": 4.07, "in_the_perfect_film": "O at 2.09, 2.12, 2.14, 2.20 and 2.21 Å; nearest metal Zn at 3.18 Å", "moved_from_there_Å": 1.35, "s_electrons_gained_in_r²SCAN": 0.24, "initial-state_shift_in_r²SCAN_eV": 0.23, "of_which_the_change_from_the_perfect_film_eV": -0.1, "shift_with_the_hole_eV": {"r²SCAN": -0.38, "LAK": -0.39, "HSE06": -0.41}}], "other_atoms_within_4_Å": {"columns": "the atom (and its neighbours), its distance from the defect in Å, its initial-state shift in r²SCAN, and the change in that from the perfect film, in eV", "rows": ["O 152 (InGa2) 1.82 0.76 0.16", "Zn 63 (4 O) 2.58 0.58 0.20", "Ga 43 (4 O) 2.62 0.44 -0.04", "In 14 (6 O) 2.62 0.10 -0.35", "Zn 49 (4 O) 2.65 0.11 -0.36", "O 126 (In2Ga) 2.68 -0.47 -0.64", "Ga 41 (4 O) 2.71 0.08 -0.03", "O 160 (In3Ga, was In2GaZn) 2.74 0.36 -0.62", "O 108 (InGaZn) 2.99 0.22 -0.11", "O 129 (In3Zn) 3.02 0.19 -0.09", "In 8 (5 O) 3.08 0.27 0.03", "O 145 (In3Zn) 3.17 0.28 0.10", "O 137 (GaZn3) 3.43 0.28 -0.06", "O 147 (In3) 3.54 -0.56 -0.16", "In 2 (5 O) 3.57 0.45 0.11", "O 111 (Ga2Zn) 3.70 0.71 0.00", "In 12 (5 O) 3.83 -0.06 -0.01", "O 132 (InZn3) 3.92 0.00 0.03"]}, "initial-state_shifts_in_r²SCAN_of_the_cell's_95_O_other_than_a_hydroxyl's": {"mean_change_from_the_perfect_film_of_the_10_within_4_Å_eV": -0.14, "greatest_eV": {"here": 0.81, "at_the_same_sites_in_the_perfect_film": 0.98}, "number_over_+0.8_eV": {"here": 1, "at_the_same_sites_in_the_perfect_film": 2}}, "rough_addition_to_the_shifts_beside_the_defect_if_it_were_alone,_with_no_background_or_free_carriers,_as_a_point_charge_in_the_film's_calculated_static_permittivity_eV": -0.18, "mean_seconds_for_one_hole_on_16_vCPUs,_with_the_last_two_starting_from_r²SCAN's_orbitals": {"the start in PBEsol": 216, "r²SCAN": 334, "LAK": 460, "HSE06": 2085}, "run_times": ["r²SCAN ground state, with core levels and field gradients, in VASP, 2 runs (168 to 169 atoms): 677 to 848 s each on 16 vCPUs (AMD EPYC, Intel Xeon).", "single points with a core hole in r²SCAN, then LAK, then HSE06, in VASP, 2 runs (169 atoms): 2,588 to 3,605 s each on 16 vCPUs (AMD EPYC).", "LAK ground state, with core levels and field gradients, in VASP (169 atoms): 646 s on 16 vCPUs (AMD EPYC).", "HSE06 ground state, with core levels and field gradients, in VASP (169 atoms): 2,201 s on 16 vCPUs (Intel Xeon)."]}